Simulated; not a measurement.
{"formula": "K2BaThS4", "space_group": "P2/m", "property": "Bader charges", "method": {"name": "r²SCAN+rVV10, with Bader's analysis of the density", "program": "our DFT code", "known_error": "In our tests on over 100 crystals, our DFT code's and VASP's mean charges of an element differed by 0.01 e in the median, and by about 0.3 e at most, in perchlorates, where our DFT code's match a calculation with all the electrons."}, "notes": ["A Bader charge is not an oxidation state: in a salt it's usually smaller, and in an alloy it also counts how the atoms share the space.", "Our own script averages the atoms' charges, and gives any maximum of the density on a bond between two like atoms of a non-metal or metalloid to those atoms.", "The values leave out spin–orbit coupling.", "The remaining notes are on the crystal's structure and ground state.", "The gap in r²SCAN+rVV10 is typically 20 to 30% too narrow, by our tests."], "structure": {"cell": {"a": 7.662, "b": 4.322, "c": 7.661, "beta": 109.04}, "sites": [["K", "1a", 0, 0, 0], ["K", "1e", 0.5, 0.5, 0], ["Ba", "1f", 0, 0.5, 0.5], ["Th", "1g", 0.5, 0, 0.5], ["S", "2m", 0.2742, 0, 0.7159], ["S", "2n", 0.2869, 0.5, 0.289]], "relaxed_in": "r²SCAN+rVV10", "starting_structure": "a calculated one from the Alexandria database"}, "values": {"mean_charges_e": {"K": 0.81, "Ba": 1.45, "Th": 2.37, "S": -1.36}, "mean_basin_volumes_Å3": {"K": 22.1, "Ba": 26.8, "Th": 21.6, "S": 36.8}}, "ground_state": {"method": "r²SCAN+rVV10", "program": "our DFT code", "energy_above_hull_meV_per_atom": 31, "magnetic_order": "none"}, "run_times": {"this_property": ["Our DFT code, r²SCAN+rVV10 single point with Bader charges (8 atoms, 150 k-points): 36 s on 4 vCPUs (Intel Xeon)."]}}